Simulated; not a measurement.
{"formula": "LiCdI3", "space_group": "C2/m", "property": "one free layer's structure and bands, and the energy to peel it off the crystal", "method": {"name": "r²SCAN+rVV10, with HSE06 for the gap that is marked so", "program": "dft", "known_error": "In our tests its exfoliation energies lay within the wide scatter of measurements for three crystals and 35% under the one measurement for a fourth, the gaps of 11 monolayers were on average a fifth narrower than tunnelling spectra give on a substrate (which itself narrows them), and the ionisation energies of three dichalcogenides were within 0.15 eV of the usual values on a substrate, so that with the narrow gaps their affinities came out 0.4 to 0.6 eV too large, while wide-gap BN's ionisation energy was 1.5 eV too small. Those tests were all without HSE06."}, "notes": ["Here k is in the reciprocal vectors of the layer's cell.", "The layer's other figures leave out spin–orbit coupling.", "The shortest contact between the crystal's layers is I–I.", "The layer was relaxed with about 14 Å of vacuum between its images, keeping its symmetry, and wasn't tested for distortions or unstable vibrations. Its cell is converged to about 0.3% by its stress, with any steps made between relaxations in fixed cells.", "The space group and the ground state are the bulk crystal's, as are the sizes of the errors in the later notes, though their warnings about the method hold for the layer too.", "The remaining notes are on the crystal's structure and ground state.", "The gap of a halide in r²SCAN+rVV10 is typically 25 to 35% too narrow, by our tests.", "With spin–orbit coupling a gap in r²SCAN+rVV10 is usually too narrow, so it needn't be nearer the real one than the gap without."], "caution": "Some of these results are doubtful; see the notes after them.", "structure": {"free_layer": {"layer_group_in_its_standard_setting": "c2/m11", "cell": {"a": 4.297, "b": 7.526, "gamma": 106.59}, "columns": ["element", "x", "y", "height_Å"], "atoms": [["Li", 0.1633, 0.3266, -1.217], ["Li", 0.8367, 0.6734, 1.217], ["Cd", 0.4458, 0.8915, -3.471], ["Cd", 0.5542, 0.1085, 3.471], ["I", 0.891, 0.782, -5.077], ["I", 0.6363, 0.2727, -3.049], ["I", 0.3596, 0.7191, -0.937], ["I", 0.6404, 0.2809, 0.937], ["I", 0.3637, 0.7273, 3.049], ["I", 0.109, 0.218, 5.077]], "relaxed_in": "r²SCAN+rVV10"}, "bulk_crystal": {"cell": {"a": 14.451, "b": 4.304, "c": 11.798, "beta": 93.95}, "sites": [["Li", "4i", 0.1571, 0, 0.3983], ["Cd", "4i", 0.4292, 0, 0.2041], ["I", "4i", 0.1355, 0, 0.93], ["I", "4i", 0.3546, 0, 0.4196], ["I", "4i", 0.3787, 0, 0.7578]], "relaxed_in": "r²SCAN+rVV10", "starting_structure": "a calculated one from the Alexandria database"}}, "values": {"exfoliation_energy_meV_per_Å2": 13.1, "exfoliation_energy_meV_per_atom": 41, "layer_band_gap_eV": 3.52, "layer_gap_is_direct": null, "layer_least_direct_gap_eV": 3.54, "layer_least_direct_gap_at": "Γ", "layer_band_gap_hse06_eV": 4.03, "layer_band_gap_with_spin_orbit_eV": 3.3, "layer_ionisation_energy_eV": 6.78, "layer_electron_affinity_eV": 3.26, "layer_magnetic_order": "none", "layer_thickness_between_outermost_nuclei_Å": 10.15, "layer_strain_when_freed_percent": -0.2, "layer_spacing_in_the_crystal_Å": 11.77, "shortest_contact_between_layers_Å": 4.19}, "ground_state": {"method": "r²SCAN+rVV10", "program": "dft", "energy_above_hull_meV_per_atom": 42, "magnetic_order": "none"}, "notes_on_the_results": {"notes": ["The layer's gap comes out indirect, with its valence top at a point near k = (0, 0.33) and its conduction bottom at Γ, but by under 0.1 eV, too little for the method to settle.", "In HSE06, by the DFT code, at the same positions and without spin–orbit coupling, the layer's gap is 4.03 eV, direct or nearly so. The crystal's gap in HSE06 is 3.53 eV.", "In the DFT code's r²SCAN+rVV10, the layer's gap is 3.30 eV with spin–orbit coupling and 3.52 eV without."]}, "run_times": {"this_property": ["r²SCAN+rVV10 single point, 8 runs (10 atoms): from 21 s (12 k-points, cell with vacuum) to 37 s (54 k-points) on 4 vCPUs (Intel Xeon), summing to 4.0 min.", "r²SCAN+rVV10 single point (10 atoms, 54 k-points): 4 s on 16 vCPUs (AMD EPYC).", "r²SCAN+rVV10 relaxation in a fixed cell, 4 runs (10 atoms, 18 k-points, cell with vacuum): from 13 s to 15 s (both of those: 5 steps) on 16 vCPUs (Intel Xeon), summing to 57 s.", "r²SCAN+rVV10 single point with band energies, 4 runs (10 atoms, 18 k-points, cell with vacuum): from 8 s (bands at 22 k-points) to 40 s (bands at 44 k-points) on 16 vCPUs, summing to 97 s.", "HSE06 single point with band energies (10 atoms, 12 k-points, bands at 4 k-points, cell with vacuum): 42 s on 32 vCPUs (Intel Xeon).", "HSE06 single point with band energies (10 atoms, 24 k-points, bands at 1 k-point): 31 s on 16 vCPUs (Intel Xeon).", "r²SCAN+rVV10+SOC single point with band energies, 2 runs (10 atoms, 12 k-points, cell with vacuum): 29 s (bands at 14 k-points) and 31 s (with a search for the band edges over many further k-points) on 16 vCPUs (Intel Xeon).", "Together these used 1.8 vCPU-hours."]}}